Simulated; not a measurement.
{"formula": "C8H5CrNO3", "space_group": "P2_1/c", "property": "spin–orbit splittings at the band edges", "method": {"name": "r²SCAN with spin–orbit coupling", "program": "dft", "known_error": "In our tests on 11 semiconductors with no atom heavier than tellurium, r²SCAN's split-off energies were typically 5% under the measured ones (in Carrier and Wei, arXiv:cond-mat/0403409), while its gaps are usually too narrow, and its spin splittings have had only one test against measurement (Sakano et al., arXiv:1205.3005)."}, "notes": ["The bands, and so the gap, were made self-consistent with spin–orbit coupling, with no atom moved.", "The crystal has an inversion, which with time reversal keeps every level twofold, so no band's spins are split.", "The remaining notes are on the crystal's structure and ground state.", "In a crystal of molecules, the gap in r²SCAN+rVV10 was typically 35 to 45% narrower than by G₀W₀ in our tests."], "values": {"r²SCAN_gap_without_the_coupling_eV": 3.02, "r²SCAN_gap_with_the_coupling_eV": 3.01, "valence_top_at": "Γ", "conduction_bottom_at": "Γ", "valence_spin_splitting_meV": 0, "valence_spin_splitting_coefficient_α_eV_Å": 0, "conduction_spin_splitting_meV": 0, "conduction_spin_splitting_coefficient_α_eV_Å": 0}, "structure": {"cell": {"a": 10.511, "b": 7.438, "c": 10.774, "beta": 112.47}, "sites": [["N", "4e", 0.1529, 0.2294, 0.2518], ["H", "4e", 0.0145, 0.5406, 0.3949], ["H", "4e", 0.0303, 0.6262, 0.8189], ["H", "4e", 0.2382, 0.0161, 0.091], ["H", "4e", 0.3434, 0.1043, 0.3436], ["H", "4e", 0.4017, 0.253, 0.5657], ["Cr", "4e", 0.261, 0.0144, 0.8207], ["C", "4e", 0.0633, 0.1492, 0.7685], ["C", "4e", 0.0882, 0.0574, 0.8894], ["C", "4e", 0.1833, 0.6119, 0.1644], ["C", "4e", 0.213, 0.0901, 0.9985], ["C", "4e", 0.2722, 0.1984, 0.359], ["C", "4e", 0.305, 0.2177, 0.9847], ["C", "4e", 0.3318, 0.6915, 0.4133], ["C", "4e", 0.4163, 0.0354, 0.7846], ["O", "4e", 0.1321, 0.6891, 0.0642], ["O", "4e", 0.3782, 0.6802, 0.9749], ["O", "4e", 0.4852, 0.5492, 0.7386]], "relaxed_in": "r²SCAN+rVV10", "starting_structure": "a measured one from the Crystallography Open Database"}, "ground_state": {"method": "r²SCAN+rVV10", "program": "dft", "energy_above_hull_meV_per_atom": 422, "magnetic_order": "none"}, "notes_on_the_results": {"notes": ["Without the coupling, neither edge is a threefold level that lies clear of the other bands, so no split-off energy is given.", "The remaining notes are on the crystal's structure and ground state.", "Its volume ends 8% smaller than in the measured structure from which it began. The calculation leaves out thermal and zero-point expansion."]}, "run_times": {"this_property": ["r²SCAN single point, 2 runs (72 atoms): 13 s (18 k-points) and 18 s (60 k-points) on 16 vCPUs (Intel Xeon).", "r²SCAN single point with band energies, 2 runs (72 atoms, 18 k-points): 19 s (bands at 27 k-points) and 30 s (bands at 59 k-points) on 16 vCPUs (Intel Xeon).", "r²SCAN+SOC single point with band energies (72 atoms, 18 k-points, with a search for the band edges over many further k-points): 66 s on 16 vCPUs (Intel Xeon).", "Together these used 39 vCPU-minutes."]}}